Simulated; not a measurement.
{"formula": "Cs2Cu2PuO6", "space_group": "C2/m", "property": "electric field gradients and quadrupole couplings", "method": {"name": "r²SCAN+U (U = 3 eV on Cu)", "program": "dft", "known_error": "In our tests on 74 crystals, none a known magnet or with a U, 83 quadrupole couplings lay typically 10% from the measured ones, but small ones can be far off, and in four salts with nearly degenerate d orbitals Fe's Mössbauer splittings were mostly 1.6 to 3 times too large."}, "notes": ["The gradients are for atoms at rest. Vzz is the tensor's principal value of largest size. A coupling is the size of eQVzz/h, for the isotope's tabulated quadrupole moment Q (Stone, IAEA, INDC(NDS)-0833, 2021). A site's number counts its element's sites in the structure's order.", "Spin–orbit coupling is left out, which can move the gradients at and beside Pu. In our tests it moved some heavy elements' by next to nothing, and Bi's in Bi₂Se₃ by over half.", "The gradients are those of the magnetic state, whose order, uneven filling of the orbitals or slight distortion can give a site a gradient or an asymmetry that the structure's symmetry forbids. Where it makes a site's atoms differ, the largest is given. An NQR line leaves out the hyperfine field of that order, which would split it.", "The remaining notes are on the crystal's structure and ground state.", "A partly filled 5f shell has several states in r²SCAN, and a calculation can end in one that is up to 0.1 eV per atom above the lowest, with another gap and another ranking of the magnetic orders.", "r²SCAN puts the filled 5f levels of plutonium too high and the empty ones too low, which can close a gap, and then makes its magnetic order unreliable.", "r²SCAN+U can choose the wrong magnetic order, or give one to a crystal that really has none.", "With a U, an order of the d orbitals can distort a crystal far more than it really does."], "caution": "Some of these results are doubtful; see the notes after them.", "structure": {"cell": {"a": 10.252, "b": 6.153, "c": 7.039, "beta": 117.55}, "sites": [["Cs", "4i", 0.2136, 0, 0.6403], ["Cu", "4i", 0.4037, 0, 0.1846], ["Pu", "2a", 0, 0, 0], ["O", "4i", 0.2198, 0, 0.1837], ["O", "8j", 0.014, 0.2276, 0.8006]], "relaxed_in": "r²SCAN+U (U = 3 eV on Cu)", "starting_structure": "a calculated one from the Alexandria database"}, "values": {"sites": {"Cs": {"Vzz_1e21_V_per_m2": -2.53, "asymmetry": 0.95, "isotope": "133Cs", "quadrupole_coupling_size_MHz": 0.21, "highest_NQR_line_MHz": 0.041}, "Cu": {"Vzz_1e21_V_per_m2": 3.85, "asymmetry": 0.61, "Vzz_axis": "at 82° to its shortest bond (to O)", "isotope": "63Cu", "quadrupole_coupling_size_MHz": 20.5, "highest_NQR_line_MHz": 10.8}, "Pu": {"Vzz_1e21_V_per_m2": null}, "O1": {"Vzz_1e21_V_per_m2": 6.62, "asymmetry": 0.25, "isotope": "17O", "quadrupole_coupling_size_MHz": 4.1, "highest_NQR_line_MHz": 1.22}, "O2": {"Vzz_1e21_V_per_m2": 5.41, "asymmetry": 0.31, "isotope": "17O", "quadrupole_coupling_size_MHz": 3.35, "highest_NQR_line_MHz": 0.986}}}, "ground_state": {"method": "r²SCAN+U", "program": "dft", "energy_above_hull_meV_per_atom": 135, "magnetic_order": "ferrimagnetic", "kind_of_order_is_decided_in_this_method": false}, "notes_on_the_results": {"notes": ["In 10²¹ V/m², Vzz comes out as −10.1 (asymmetry 0.47) at Pu. That isn't given as a value, since the f shell may be partly filled, and this calculation can't be relied on for which of its orbitals are filled.", "By Löwdin's projections, Cu's d orbitals hold 9.48 electrons, and dxy + dx²−y² − (dxz + dyz)/2 − dz² is −0.30, with z along the axis of Vzz. These counts move charge from anions to cations, so they compare only between sites with like neighbours, and to about 0.03 electron. A positive imbalance makes Vzz more positive, but uneven p orbitals, which aren't counted, often outweigh it.", "At Cs, O1 and O2, a coarser mesh of k-points may change the gradient by up to a quarter, or by 0.04 × 10²¹ V/m² where it is small.", "Where the asymmetry is near 1, Vzz's sign and axis say little.", "The remaining notes are on the crystal's structure and ground state.", "The crystal's relaxation began in space group R-3m with 11 atoms in the primitive cell, and didn't keep that symmetry.", "The ground state's moments on plutonium are the spins alone, without the orbital moments that spin–orbit coupling brings. The real moments on plutonium, and their order, may be quite different, or they may vanish.", "The electrons with a U may settle in several states, and this is the lowest that a search found in this cell.", "The crystal comes out as a metal with its U, which suits insulators: a U favours moments, and an order of charges or orbitals that would open a gap can be missed."]}, "run_times": {"this_property": ["r²SCAN+U single point with electric field gradients, 2 runs (11 atoms, spin-polarised): 44 s (504 k-points) and 94 s (980 k-points) on 16 vCPUs (Intel Xeon).", "r²SCAN+U single point (11 atoms, 480 k-points, spin-polarised): 44 s on 16 vCPUs (Intel Xeon).", "Together these used 49 vCPU-minutes."]}}